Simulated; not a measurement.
{"formula": "NdRh2P2", "space_group": "P4/nmm", "property": "vacancy", "of": {"defect": "Rh vacancy", "site": ["Rh", "2a", 0.75, 0.25, 0], "charge": 0}, "method": {"name": "r²SCAN supercell, relaxed in a fixed cell", "program": "our DFT code", "known_error": "In 25 pure metals the vacancy's energy was 0.3 eV from the measured one on average and up to 1.1 eV off; no alloy or metallic compound was checked, and of magnetic compounds only two oxides, whose O vacancies were 0.3 and 0.9 eV too high."}, "notes": ["It is in a supercell of 50 atoms that repeats every 9.3 Å.", "The 4f electrons of Nd are held in the core, so their moments are left out, and their number can't change beside a vacancy.", "In the compound the chemical potential of Rh is at most its element's, and wherever it is lower, the vacancy costs less by as much.", "An element's sites are numbered in the order in which the structure lists them.", "The remaining notes are on the crystal's structure and ground state.", "Nd is calculated as trivalent, with its 4f electrons held in the core, so their moment and levels are left out. Its PAW file is pslibrary's, regenerated with an added f projector that was set by agreement with VASP."], "caution": "The crystal's structure or ground state is in some doubt; see the notes after the results.", "structure": {"origin_choice": 2, "cell": {"a": 4.158, "c": 9.539}, "sites": [["Nd", "2c", 0.25, 0.25, 0.2582], ["Rh", "2a", 0.75, 0.25, 0], ["Rh", "2c", 0.25, 0.25, 0.6108], ["P", "2b", 0.75, 0.25, 0.5], ["P", "2c", 0.25, 0.25, 0.862]], "relaxed_in": "r²SCAN", "starting_structure": "a calculated one from the Materials Project"}, "values": {"formation_energy_with_its_atom_put_in_its_element_eV": 1.65, "the_same_with_no_atom_moved_eV": 1.86, "element_as": "fcc Rh (space group Fm-3m)", "change_of_net_moment_without_4f_moments_muB": 0.0}, "ground_state": {"method": "r²SCAN", "program": "our DFT code", "energy_above_hull_meV_per_atom": 8, "magnetic_order_without_4f_moments": "none"}, "notes_on_the_results": {"notes": ["Of the sites that DFT relaxed, the cheapest is Rh1.", "Relaxing moves the nearest atoms: 4 P by 0.04 Å outwards; 4 Rh by 0.07 Å outwards.", "A learned potential (PET-OMat) gave DFT its first guesses, and found no other low minimum by pushing the atoms around this vacancy. Also relaxed: Rh2, 0.64 eV higher (its largest move is P's 0.11 Å). That comparison is only on the relaxation's coarser k-points.", "The remaining notes are on the crystal's structure and ground state.", "Learned potentials relaxed some other structures of this formula and put them higher, and DFT didn't calculate them, so one may still be lower."]}, "run_times": {"this_property": ["The learned potential PET-OMat, relaxations of a supercell with a vacancy (49 atoms, 2 defect positions): 28 s on 16 vCPUs (AMD EPYC).", "Our DFT code, r²SCAN relaxation in a fixed cell, 3 runs (3×3×3 k-mesh): from 41 s to 62 s (both of those: 49 atoms, 5 steps) on 16 vCPUs (AMD EPYC), summing to 2.5 min.", "Our DFT code, r²SCAN single point, 8 runs: from 33 s (49 atoms, 3×3×3 k-mesh) to 4.2 min (49 atoms, 200 k-points) on 16 vCPUs, summing to 12 min.", "Our DFT code, r²SCAN single point (10 atoms, 135 k-points): 19 s on 4 vCPUs (AMD EPYC).", "Together these used 4.0 vCPU-hours.", "Its runs, timed or not, include those on the perfect crystal, but not any shared ones behind its element's energy."]}}